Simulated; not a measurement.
{"series": "Knocking F, kicked with any ligands of its own, off bare amorphous HfO₂, along the normal, after a modification (added HF)", "what_changes": "the coverage, and with it the site", "about": "These values are gathered from the members' own records, and the series may have further members that aren't given here. A pair of members is compared in the methods that have both. The methods disagree on it if two put it in opposite orders, each by more than any stated margin, and it's otherwise too close to tell if one is within that margin. Signs are counted likewise. A percentage is null where the mean size is within the margin. Agreement between methods doesn't show that they're right.", "quantities": [{"quantity": "the least kick that takes it off, in eV", "methods_and_checks": ["Molecular dynamics in r²SCAN in VASP, on few k-points, with each threshold found to within 3%. Where surfaces are compared, each has one site, chosen for its few bonds to the host, and beside a foreign atom if any is. It needn't be the easiest site. A group's atoms all get the same velocity, and the threshold for a recoil of just one of them could be quite different. A sample was searched again in other functionals. Three thresholds in r²SCAN were checked against electron-beam damage. A threshold's largest part is the energy to free an atom, which was checked by 24 elements' cohesive energies, without zero-point or spin–orbit terms. In r²SCAN those are a mean of 0.36 eV (6%) off, and the differences between elements 0.51 eV (25%), of which 94% have the right sign. The three thresholds meet the marks that were set beforehand, and those differences miss theirs, of 20%. Neither check has a surface of this sort, so it's unchecked."], "members": [{"member": "1 in the cell, or 0.8 per nm²: F from atom 93, with 1 bond to Hf", "note": "Its own record lists doubts.", "r²SCAN": 7.83}, {"member": "12 in the cell, or 10.0 per nm²: HF from atom 99, with 1 bond to Hf", "note": "Its own record lists doubts.", "r²SCAN": 1.52}]}, {"quantity": "the frozen removal energy, in eV", "methods_and_checks": ["In VASP, on few k-points. The energy to take the kicked atoms far away with every atom frozen, theirs and the slab's, as single points on the r²SCAN structure. The slab and the free atoms are each neutral, and each the lowest that a few starting spins led to. The other methods start from r²SCAN's electronic states, and only rVV10 has long-range dispersion. Nothing relaxes, so it's more than a desorption energy. It can't be measured."], "members": [{"member": "1 in the cell, or 0.8 per nm²: F from atom 93, with 1 bond to Hf", "note": "Its own record lists doubts.", "r²SCAN": 7.22, "r²SCAN+rVV10": 7.25, "PBEsol": 7.52, "RPBE": 6.94, "HSE06": 7.04}, {"member": "12 in the cell, or 10.0 per nm²: HF from atom 99, with 1 bond to Hf", "note": "Its own record lists doubts.", "r²SCAN": 1.66, "r²SCAN+rVV10": 1.77, "PBEsol": 1.61, "RPBE": 1.01, "HSE06": 1.49}], "agreement": {"margin": 0.1, "all methods": {"on_each_member's_sign": {"agree": 2, "disagree": 0}, "on_each_pair's_order": {"agree": 1, "disagree": 0}}, "r²SCAN+rVV10 against r²SCAN": {"on_each_member's_sign": {"agree": 2, "disagree": 0}, "on_each_pair's_order": {"agree": 1, "disagree": 0}, "mean_difference": 0.07, "mean_absolute_difference_as_percent_of_the_mean_size": 1.6, "mean_absolute_difference_in_changes_between_members_as_percent_of_their_mean_size": 1.4}, "PBEsol against r²SCAN": {"on_each_member's_sign": {"agree": 2, "disagree": 0}, "on_each_pair's_order": {"agree": 1, "disagree": 0}, "mean_difference": 0.125, "mean_absolute_difference_as_percent_of_the_mean_size": 3.9, "mean_absolute_difference_in_changes_between_members_as_percent_of_their_mean_size": 6.3}, "RPBE against r²SCAN": {"on_each_member's_sign": {"agree": 2, "disagree": 0}, "on_each_pair's_order": {"agree": 1, "disagree": 0}, "mean_difference": -0.465, "mean_absolute_difference_as_percent_of_the_mean_size": 10.5, "mean_absolute_difference_in_changes_between_members_as_percent_of_their_mean_size": 6.7}, "HSE06 against r²SCAN": {"on_each_member's_sign": {"agree": 2, "disagree": 0}, "on_each_pair's_order": {"agree": 1, "disagree": 0}, "mean_difference": -0.175, "mean_absolute_difference_as_percent_of_the_mean_size": 3.9, "mean_absolute_difference_in_changes_between_members_as_percent_of_their_mean_size": 0.2}}}]}